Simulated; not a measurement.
{"material": "amorphous SiO₂/largely crystalline HfO₂ with an oxide layer of 75% Ta and 25% V", "family": "dipole layers between amorphous silica and largely crystalline hafnia", "design": {"dopant": "Ta", "codopant": "V", "share": 25}, "added_cations_1e14_per_cm2": {"Ta": 5.44, "V": 1.81}, "method": "Learned potentials made this structure. NEP89 quenched the two films, and PET-MAD relaxed them, and then, with every mass set to 25 u, melted the middle of the stack at 5000 K, held it at 3200 K for 4.5 ps, cooled it to 1400 K in 9 ps and then to 100 K, and relaxed it. r²SCAN at 500 eV (PAW, Γ point, dipole correction) then relaxed it for up to 12 steps, towards 0.12 eV/Å. Atoms tagged 0 stayed where the potentials put them, and those tagged 2 moved as one body. The undoped stacks' and crystalline oxides' values were calculated beforehand in the DFT code, with the same PAW files. A threshold shift is the vacuum step of a blank, which is the same stack with a layer of HfO₂, less this stack's.", "check_against_measurements": "This method missed its check: for six elements, differences between mean shifts were 0.32 V off, where 0.25 was allowed and predicting no change gives 0.44. That supports a large change's direction, and not its size. The other quantities are unchecked. No measured shift was compared for V.", "limits": "There is no silicon channel, gate metal or fixed charge, and the layer was put at the interface by hand. The potentials have no explicit long-range electrostatics. PET-MAD's energies favour large dipoles more than r²SCAN's do, so it probably exaggerates differences between layers. The slab's free faces can set its gap. The melt's height is fixed by an assumed volume for each oxide, which the added thickness mostly repeats.", "note": "This is one small glass. Its step scatters from glass to glass by 0.6 to 1.2 V, depending on the layer, so only the mean of many is a prediction. A state's shares are as the DFT code divides it among the atoms, and another division would give other shares.", "zero_of_the_shifts": "The blank only adds HfO₂ to HfO₂, which should shift nothing, yet its vacuum step lies 0.26 ± 0.05 V from that of the stack with no layer, for an unknown cause. So the zero of these shifts is unsure by about that much, and those from the blank were mostly more negative than the measured ones. This layer's mean shift is negative from the blank and positive from the stack with no layer, so the calculation doesn't show which way it moves a threshold.", "threshold_shift_of_all_cells_V": {"mean": -0.199, "standard_error": 0.051, "cells": 126, "mean_from_the_stack_with_no_layer": 0.058}, "r2SCAN": {"vacuum_step_hafnia_less_silica_eV": -1.137, "slab_gap_eV": 2.995, "highest_filled_state_shares": {"Si": 0.01, "O": 0.96, "Hf": 0.02, "Ta": 0.01, "V": 0.0}, "lowest_empty_state_shares": {"Si": 0.01, "O": 0.29, "Hf": 0.02, "Ta": 0.04, "V": 0.65}, "threshold_shift_V": -1.005, "largest_force_left_eV_per_angstrom": 0.111, "dopants": {"Ta": {"effective_coordination_number": 5.0, "oxygen_bond_angstrom": 1.932, "share_of_its_oxygens_on_Si": 0.4, "share_of_its_oxygens_on_Hf": 0.57}, "V": {"effective_coordination_number": 3.36, "oxygen_bond_angstrom": 1.682, "share_of_its_oxygens_on_Si": 0.14, "share_of_its_oxygens_on_Hf": 0.57}}, "Si_O_Si_bridges": 40, "oxygens_on_one_Si": 16, "O_O_bonds": 0}, "structure_from_the_learned_potentials": {"cell_angstrom": [10.5, 10.5, 30.0], "elements": "Si Si O O O Si O Si Si O O Si O O Si O O O O O O Si O O Si Si Si Si O O O Si O O O O Si O Si O O O O O Si O O O Si O O Si O Si O O Si O O O Si O Si O O O O O Si O Si O Hf O Hf O O O O O O O O O Hf Hf Hf Hf O O O O O O O Hf Hf Hf O O O O O Hf Hf O O O O Hf O Hf O O O Hf O Hf Hf O Hf O O Hf O O O O Hf Hf Hf O Hf O O O O O Hf O Hf O O O O O O O O Ta O O O Ta O O Ta V O Ta V O O Ta O O O O O O O Ta", "tags": "1101001110111000010010110100001001100010000000110111110001011111001110111111111111212121212221121122212222212222121221221212122121211121211112221111111111111111111111111111", "positions_angstrom": [[10.223, 6.467, 11.73], [5.68, 7.472, 9.67], [6.332, 1.3, 5.369], [9.724, 7.532, 14.569], [5.314, 8.679, 8.576], [4.929, 1.329, 6.223], [2.595, 10.452, 16.78], [7.666, 3.038, 10.43], [1.996, 7.9, 13.565], [9.841, 3.925, 7.096], [7.068, 3.989, 11.641], [6.814, 10.121, 12.868], [0.662, 3.39, 11.736], [1.359, 10.039, 5.616], [8.41, 9.022, 7.563], [3.289, 8.158, 5.796], [5.456, 6.79, 6.592], [8.927, 2.255, 11.042], [3.045, 9.826, 7.809], [9.927, 9.384, 7.134], [4.422, 6.562, 10.19], [8.284, 3.799, 7.558], [0.431, 0.908, 12.262], [1.733, 9.356, 12.897], [10.483, 0.13, 6.261], [9.836, 5.929, 14.419], [7.74, 1.018, 6.143], [6.879, 6.454, 7.287], [4.402, 2.863, 6.303], [0.426, 1.409, 7.131], [5.808, 3.225, 14.312], [3.821, 6.833, 6.575], [3.861, 0.31, 5.532], [4.388, 8.091, 15.927], [5.812, 7.801, 21.035], [8.003, 7.577, 6.958], [0.567, 2.962, 7.522], [3.082, 6.84, 8.053], [10.057, 2.269, 12.213], [7.867, 2.301, 7.13], [8.279, 9.181, 9.155], [9.19, 0.723, 5.39], [6.716, 6.516, 8.906], [3.444, 5.372, 5.948], [4.472, 10.071, 8.582], [1.948, 3.514, 6.948], [8.0, 9.852, 11.783], [4.357, 0.318, 10.053], [2.856, 9.693, 6.178], [1.105, 6.955, 12.501], [6.48, 1.979, 10.076], [3.368, 5.735, 9.241], [6.585, 8.04, 10.864], [5.206, 1.415, 10.94], [8.104, 3.951, 9.15], [0.556, 2.949, 9.14], [3.469, 4.04, 6.898], [2.369, 1.014, 14.188], [7.447, 10.14, 6.925], [9.324, 2.303, 13.666], [9.847, 3.341, 17.594], [3.547, 7.466, 13.559], [0.83, 4.145, 10.304], [10.364, 5.464, 10.439], [3.98, 4.497, 8.403], [5.157, 0.792, 7.756], [2.244, 4.97, 10.11], [6.041, 8.802, 13.448], [1.112, 0.186, 13.524], [7.414, 4.981, 6.862], [8.109, 8.658, 10.698], [9.311, 7.684, 11.147], [7.454, 3.557, 19.887], [5.51, 5.804, 13.338], [4.882, 3.857, 16.23], [8.089, 5.296, 20.364], [5.735, 0.063, 20.873], [4.522, 1.796, 16.24], [2.693, 5.299, 20.464], [10.347, 2.204, 18.613], [0.847, 8.811, 17.955], [8.976, 2.484, 20.934], [2.322, 9.504, 24.622], [7.016, 6.903, 18.394], [2.32, 2.82, 23.097], [0.49, 1.726, 20.38], [5.82, 8.069, 23.103], [7.375, 8.787, 17.44], [4.07, 6.666, 22.617], [0.459, 6.675, 19.624], [9.322, 9.5, 24.627], [7.57, 9.188, 22.81], [2.32, 1.444, 24.569], [7.73, 9.162, 19.408], [2.579, 2.508, 20.838], [4.072, 0.155, 24.194], [10.299, 8.677, 16.078], [7.626, 7.191, 20.383], [2.321, 6.694, 24.572], [0.571, 9.187, 22.807], [0.573, 6.666, 22.616], [6.084, 5.382, 16.19], [0.57, 3.937, 22.804], [5.82, 2.821, 23.097], [7.572, 0.153, 24.195], [2.318, 4.252, 24.623], [7.569, 6.668, 22.616], [0.442, 4.498, 17.488], [4.069, 1.416, 22.613], [7.571, 5.404, 24.196], [0.573, 1.416, 22.611], [9.321, 2.82, 23.097], [7.2, 1.748, 16.306], [5.822, 4.249, 24.626], [1.88, 2.567, 16.346], [4.07, 5.404, 24.198], [7.572, 1.416, 22.612], [2.859, 8.387, 17.166], [0.571, 5.403, 24.195], [9.321, 6.691, 24.57], [7.708, 0.309, 20.65], [4.071, 3.938, 22.809], [1.91, 0.047, 20.218], [9.321, 8.07, 23.101], [9.376, 8.02, 21.035], [4.074, 9.19, 22.806], [9.321, 1.44, 24.565], [8.721, 5.241, 15.375], [2.322, 8.07, 23.1], [3.841, 0.675, 20.647], [0.572, 0.155, 24.193], [2.234, 7.986, 21.036], [4.054, 6.99, 20.395], [5.849, 3.399, 18.186], [5.82, 9.498, 24.631], [8.767, 10.034, 16.49], [9.321, 4.25, 24.624], [9.856, 0.014, 20.413], [4.107, 3.747, 19.599], [5.104, 5.425, 19.81], [0.616, 8.86, 20.016], [5.822, 1.438, 24.564], [7.571, 3.938, 22.807], [5.818, 6.689, 24.572], [8.422, 4.182, 17.929], [3.422, 4.544, 15.128], [0.778, 5.353, 14.906], [4.54, 2.794, 11.604], [3.791, 8.215, 18.864], [1.938, 4.844, 16.367], [9.657, 2.522, 16.222], [5.826, 10.047, 17.497], [4.325, 1.58, 18.984], [5.56, 4.033, 12.748], [6.93, 7.588, 15.756], [0.375, 4.163, 20.322], [5.981, 1.39, 17.697], [2.824, 1.318, 15.866], [3.423, 4.138, 17.71], [5.318, 7.434, 14.473], [0.978, 5.607, 20.759], [1.639, 8.22, 15.177], [2.292, 6.472, 17.093], [7.759, 5.888, 16.867], [7.509, 0.322, 14.112], [9.456, 5.597, 12.874], [7.375, 1.467, 19.061], [9.078, 7.404, 17.123], [10.474, 10.492, 14.735], [5.703, 0.591, 12.231], [5.771, 3.038, 20.912], [8.786, 1.197, 15.216]]}, "structure_after_r2SCAN": {"cell_angstrom": [10.5, 10.5, 30.0], "elements": "Si Si O O O Si O Si Si O O Si O O Si O O O O O O Si O O Si Si Si Si O O O Si O O O O Si O Si O O O O O Si O O O Si O O Si O Si O O Si O O O Si O Si O O O O O Si O Si O Hf O Hf O O O O O O O O O Hf Hf Hf Hf O O O O O O O Hf Hf Hf O O O O O Hf Hf O O O O Hf O Hf O O O Hf O Hf Hf O Hf O O Hf O O O O Hf Hf Hf O Hf O O O O O Hf O Hf O O O O O O O O Ta O O O Ta O O Ta V O Ta V O O Ta O O O O O O O Ta", "tags": "1101001110111000010010110100001001100010000000110111110001011111001110111111111111212121212221121122212222212222121221221212122121211121211112221111111111111111111111111111", "positions_angstrom": [[10.176, 6.429, 11.579], [5.67, 7.465, 9.662], [6.332, 1.3, 5.369], [9.646, 7.438, 14.342], [5.314, 8.679, 8.576], [4.929, 1.329, 6.223], [2.484, 10.378, 16.52], [7.613, 2.989, 10.362], [1.939, 7.835, 13.366], [9.841, 3.925, 7.096], [7.029, 3.917, 11.584], [6.715, 10.128, 12.771], [0.564, 3.398, 11.694], [1.359, 10.039, 5.616], [8.41, 9.022, 7.563], [3.289, 8.158, 5.796], [5.456, 6.79, 6.592], [8.879, 2.165, 10.893], [3.045, 9.826, 7.809], [9.927, 9.384, 7.134], [4.424, 6.543, 10.183], [8.284, 3.799, 7.558], [0.397, 0.866, 12.045], [1.653, 9.274, 12.67], [10.483, 0.13, 6.261], [9.758, 5.833, 14.208], [7.74, 1.018, 6.143], [6.879, 6.454, 7.287], [4.402, 2.863, 6.303], [0.426, 1.409, 7.131], [5.767, 3.17, 14.157], [3.821, 6.833, 6.575], [3.861, 0.31, 5.532], [4.304, 7.984, 15.754], [5.587, 7.654, 20.76], [8.003, 7.577, 6.958], [0.567, 2.962, 7.522], [3.082, 6.84, 8.053], [9.995, 2.204, 12.066], [7.867, 2.301, 7.13], [8.279, 9.181, 9.155], [9.19, 0.723, 5.39], [6.716, 6.516, 8.906], [3.444, 5.372, 5.948], [4.472, 10.071, 8.582], [1.948, 3.514, 6.948], [7.956, 9.864, 11.746], [4.288, 0.31, 10.033], [2.856, 9.693, 6.178], [1.064, 6.865, 12.337], [6.412, 1.972, 9.956], [3.358, 5.731, 9.242], [6.568, 8.031, 10.854], [5.141, 1.448, 10.847], [8.104, 3.951, 9.15], [0.556, 2.949, 9.14], [3.469, 4.04, 6.898], [2.306, 0.933, 13.944], [7.447, 10.14, 6.925], [9.227, 2.178, 13.491], [9.76, 3.288, 17.373], [3.485, 7.407, 13.347], [0.819, 4.144, 10.272], [10.357, 5.466, 10.269], [3.98, 4.497, 8.403], [5.157, 0.792, 7.756], [2.25, 4.952, 10.121], [5.886, 8.826, 13.278], [1.041, 0.105, 13.302], [7.414, 4.981, 6.862], [8.079, 8.66, 10.68], [9.276, 7.677, 11.084], [7.26, 3.413, 19.628], [5.498, 5.784, 13.176], [4.821, 3.79, 16.014], [7.874, 5.157, 20.078], [5.526, -0.088, 20.582], [4.424, 1.719, 15.986], [2.477, 5.16, 20.147], [10.221, 2.124, 18.373], [0.727, 8.717, 17.679], [8.804, 2.339, 20.674], [2.09, 9.333, 24.335], [6.87, 6.812, 18.112], [2.088, 2.649, 22.81], [0.296, 1.545, 20.127], [5.588, 7.898, 22.815], [7.261, 8.691, 17.186], [3.839, 6.494, 22.329], [0.223, 6.584, 19.258], [9.09, 9.329, 24.34], [7.338, 9.016, 22.522], [2.088, 1.273, 24.282], [7.53, 9.02, 19.159], [2.36, 2.354, 20.551], [3.841, -0.016, 23.907], [10.206, 8.604, 15.835], [7.399, 7.044, 20.11], [2.089, 6.523, 24.285], [0.339, 9.016, 22.519], [0.342, 6.495, 22.328], [5.991, 5.328, 15.986], [0.338, 3.766, 22.517], [5.589, 2.65, 22.81], [7.34, -0.018, 23.908], [2.086, 4.081, 24.336], [7.337, 6.496, 22.329], [0.371, 4.43, 17.274], [3.838, 1.245, 22.326], [7.339, 5.233, 23.908], [0.341, 1.244, 22.324], [9.089, 2.649, 22.809], [7.123, 1.704, 16.156], [5.59, 4.077, 24.339], [1.781, 2.506, 16.066], [3.838, 5.233, 23.91], [7.34, 1.245, 22.325], [2.756, 8.322, 16.948], [0.34, 5.232, 23.907], [9.089, 6.52, 24.282], [7.503, 0.14, 20.404], [3.839, 3.767, 22.521], [1.709, -0.13, 19.963], [9.089, 7.899, 22.814], [9.157, 7.854, 20.756], [3.842, 9.019, 22.518], [9.089, 1.269, 24.278], [8.629, 5.138, 15.134], [2.09, 7.899, 22.812], [3.64, 0.514, 20.338], [0.34, -0.016, 23.906], [1.972, 7.772, 20.755], [3.836, 6.858, 20.12], [5.731, 3.297, 17.968], [5.588, 9.327, 24.344], [8.703, 9.959, 16.317], [9.09, 4.079, 24.337], [9.653, -0.144, 20.11], [3.908, 3.626, 19.365], [4.898, 5.321, 19.519], [0.403, 8.713, 19.725], [5.59, 1.267, 24.277], [7.34, 3.767, 22.52], [5.586, 6.518, 24.284], [8.329, 4.105, 17.694], [3.366, 4.481, 14.894], [0.7, 5.262, 14.693], [4.441, 2.818, 11.449], [3.619, 8.227, 18.688], [1.875, 4.764, 16.147], [9.591, 2.493, 15.988], [5.716, 9.944, 17.192], [4.156, 1.466, 18.706], [5.481, 4.008, 12.619], [6.867, 7.514, 15.491], [0.108, 4.139, 20.072], [5.839, 1.273, 17.462], [2.733, 1.253, 15.618], [3.307, 4.019, 17.463], [5.243, 7.4, 14.276], [0.768, 5.564, 20.437], [1.564, 8.147, 14.964], [2.239, 6.394, 16.877], [7.692, 5.784, 16.637], [7.369, 0.257, 14.064], [9.392, 5.509, 12.663], [7.204, 1.33, 18.846], [8.971, 7.309, 16.879], [10.399, 10.406, 14.507], [5.676, 0.678, 12.152], [5.56, 2.92, 20.644], [8.713, 1.118, 15.07]]}, "run_times": ["melt and quench of 2 cells with the learned potential PET-MAD, 64 runs (172 atoms): 2,149 to 5,078 s each on 4 vCPUs (AMD EPYC, Intel Xeon).", "r²SCAN relaxation, 128 runs (172 atoms): 144 to 738 s each on 16 vCPUs (AMD EPYC, Intel Xeon).", "HSE06 single point, 4 runs (172 atoms): 580 to 1,245 s each on 16 vCPUs (AMD EPYC, Intel Xeon)."]}